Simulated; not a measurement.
{"formula": "LaAg8Ga4", "space_group": "I4/mmm", "property": "orbital make-up of the electronic states", "method": {"name": "r²SCAN, with Löwdin's projections of the states", "program": "our DFT code", "known_error": "In our tests on 61 crystals, our DFT code and VASP agreed within 0.05 eV on a centre and 1 point on a share nine times in ten, but another choice of orbitals often changes a share by 10 to 60% of itself, and typically moves a centre by 0.1 eV, or by 0.3 for an early metal's d and 0.7 for a metal's p."}, "notes": ["Our DFT code projects the states on free atoms' orbitals, made orthogonal by Löwdin's method, and our own script averages over energy, so counts and shares are approximate.", "A shell's centre is the mean energy of the middle 80% of its filled states, over all its element's atoms, and its marks are the means around their 10% and 90% points. Its count includes its share of the bonds, so a formally empty shell has one too.", "Energies are from the Fermi level, and states are counted down to −12 eV, or −17 for La 5d, Ga 4s and Ga 4p. A shell may have gaps between its marks, so its centre is a mean and needn't be a level. Weight in a distant band can pull a mark far out, and the centre too.", "Densities of states are of both spins, and are converged to about 5%, except beside narrow peaks and in dips. Those at the Fermi level are averaged over about 0.1 eV, so beside a steep edge they take in its tail.", "The rest of the states lies in shells that aren't named, such as most elements' outer s, or in no orbital, as between the atoms. Most metals' empty p shells aren't projected on, so their neighbours' counts and shares take in part of that weight.", "The d shell of La is wide enough to take in part of the neighbours' states, so its weight in the filled states and at the Fermi level can be too high.", "The f shell of La is empty in the free atom, so its count is mixed in from other states, and its weight in the filled states and at the Fermi level depends much on the projection."], "structure": {"cell": {"a": 9.424, "c": 5.31}, "sites": [["La", "2a", 0, 0, 0], ["Ag", "8i", 0.3506, 0, 0], ["Ag", "8j", 0.2811, 0.5, 0], ["Ga", "8f", 0.25, 0.25, 0.25]], "relaxed_in": "r²SCAN", "starting_structure": "a calculated one from the Alexandria database"}, "values": {"filled_shells": {"La 5d": {"electrons_per_atom": 2.3, "centre_eV": -2.33, "lower_mark_eV": -6.6, "upper_mark_eV": -0.2}, "La 4f": {"electrons_per_atom": 0.1, "centre_eV": -2.34, "lower_mark_eV": -5.9, "upper_mark_eV": -0.2}, "Ag 4d": {"electrons_per_atom": 9.8, "centre_eV": -5.16, "lower_mark_eV": -6.2, "upper_mark_eV": -4.0}, "Ga 4s": {"electrons_per_atom": 1.2, "centre_eV": -6.94, "lower_mark_eV": -9.6, "upper_mark_eV": -1.7}, "Ga 4p": {"electrons_per_atom": 2.6, "centre_eV": -3.49, "lower_mark_eV": -7.4, "upper_mark_eV": -0.6}}, "states_at_the_fermi_level_per_eV_per_atom": 0.33, "mean_states_per_eV_per_atom_in_ranges_from_the_fermi_level": {"−1.5 to 0 eV": 0.35, "−0.3 to 0 eV": 0.33, "0 to 0.3 eV": 0.31, "0 to 1.5 eV": 0.31}, "shares_at_the_fermi_level_percent": {"Ga 4p": 32, "La 5d": 24, "Ag 4d": 9, "Ga 4s": 7, "La 4f": 2, "the rest": 26}, "states_at_the_fermi_level_per_eV_per_atom_of_its_element": {"La 5d": 1.02, "La 4f": 0.073, "Ag 4d": 0.052, "Ga 4s": 0.075, "Ga 4p": 0.35}}, "ground_state": {"method": "r²SCAN", "program": "our DFT code", "energy_above_hull_meV_per_atom": 55, "magnetic_order": "none"}, "notes_on_the_results": {"notes": ["Within 1.5 eV of the Fermi level the density of states, per eV and atom and averaged over about 0.1 eV, is highest (0.41) at −1.25 eV. Within 1.5 eV of the Fermi level it is lowest (0.22) at +0.75 eV."]}, "run_times": {"this_property": ["Our DFT code, r²SCAN single point with density of states (13 atoms, 8×8×8 k-mesh, 14×14×14 k-mesh for the density of states): 83 s on 16 vCPUs (Intel Xeon)."]}}